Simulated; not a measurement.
{"formula": "Ba3Sn2P4", "space_group": "P2_1/c", "property": "effective masses", "method": {"name": "r²SCAN+rVV10 without spin–orbit coupling or phonons, as the bare bands' conductivity masses, averaged over each edge's carriers at 300 K", "program": "The DFT code and BoltzTraP2 26.3.1", "known_error": "In our tests against HSE06 with spin–orbit coupling, r²SCAN's mean masses were 8% off for the electrons of 12 semiconductors and 13% off for the holes of nine, which were mostly too light."}, "notes": ["A carrier's mass is the harmonic mean over directions.", "The distance to the next band is the least at one k-point, among the states within 0.1 eV of the edge.", "Coordinates of k are in the reciprocal axes of the conventional cell."], "caution": "The crystal's structure or ground state is in some doubt; see the notes after the results.", "structure": {"cell": {"a": 7.906, "b": 19.331, "c": 7.878, "beta": 112.82}, "sites": [["Ba", "4e", 0.1813, 0.1955, 0.0515], ["Ba", "4e", 0.233, 0.0614, 0.5481], ["Ba", "4e", 0.2968, 0.688, 0.9302], ["Sn", "4e", 0.2276, 0.5055, 0.5542], ["Sn", "4e", 0.3542, 0.6203, 0.413], ["P", "4e", 0.0268, 0.5571, 0.7099], ["P", "4e", 0.0694, 0.6793, 0.1989], ["P", "4e", 0.4421, 0.1897, 0.8166], ["P", "4e", 0.4688, 0.072, 0.2811]], "relaxed_in": "r²SCAN+rVV10", "starting_structure": "a measured one from the Crystallography Open Database"}, "values": {"electron_mass_mₑ": 0.42, "electron_masses_by_direction_mₑ": {"along [101]": 0.19, "along b": 0.92, "along [10−1]": 1.6}, "electron_density_of_states_mass_mₑ": 0.64, "effective_density_of_conduction_states_at_300_K_per_cm3": 1.3e+19, "conduction_bottom_at": "Γ", "distance_to_the_next_conduction_band_eV": 0.07, "hole_mass_mₑ": 2.0, "hole_masses_by_direction_mₑ": {"at 13° from [10−1]": 1.2, "along b": 2.9, "at 13° from [101]": 3.2}, "hole_density_of_states_mass_mₑ": 2.5, "effective_density_of_valence_states_at_300_K_per_cm3": 9.8e+19, "valence_top_at": "near k = (0.42, 0, −0.08)", "distance_to_the_next_valence_band_eV": 0.0}, "ground_state": {"method": "r²SCAN+rVV10", "program": "dft", "energy_above_hull_meV_per_atom": 0, "magnetic_order": "none"}, "notes_on_the_results": {"notes": ["The remaining notes are on the crystal's structure and ground state.", "At its size, the gap in r²SCAN+rVV10 is typically 20 to 40% too narrow, by our tests, and can be under half the real one."]}, "run_times": {"this_property": ["r²SCAN+rVV10 single point with band energies, 7 runs (36 atoms, 24 k-points): from 16 s (bands at 1 k-point) to 3.2 min (bands at 320 k-points) on 16 vCPUs (AMD EPYC), summing to 13 min.", "BoltzTraP2, band interpolation and Boltzmann transport (36 atoms, 10 bands, 667 irreducible k-points): 11 s on 4 vCPUs (AMD EPYC).", "Together these used 3.4 vCPU-hours."]}}